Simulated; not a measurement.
{"formula": "Tl2PbZrS4", "space_group": "C2/c", "property": "large polarons", "method": {"name": "r²SCAN+rVV10, by Fröhlich's model and Feynman's solution of it, from the band masses, the Born charges and the vibrations at Γ, with the response to a field in r²SCAN", "program": "dft", "known_error": "In our tests on six simple semiconductors and halides, the electrons' coupling lay within 20% of the value that follows from measurements in five (listed by Devreese, arXiv:cond-mat/0004497) and was half of it in CuCl (whose measured phonon we took from memory), and holes, edges of d or f bands and compounds of Pb, Bi or Po weren't tested."}, "notes": ["Spin–orbit coupling is left out. Where an edge is made of the levels of Tl or Pb, other than s levels, it can change that carrier's mass severalfold, and the other values change with the mass.", "Masses are in electron masses, at the polar phonons' energy from each band edge, and α is the Fröhlich coupling. The model leaves out short-range forces, which can trap a carrier whatever its α.", "Here k is in the reciprocal vectors of the cell that is given.", "The remaining notes are on the crystal's structure and ground state.", "Without spin–orbit coupling, the gap in r²SCAN+rVV10 of a compound of Pb, Bi or Po can be far wider than the real one, as it is in PbTe and Bi₂Te₃.", "With spin–orbit coupling a gap in r²SCAN+rVV10 is usually too narrow, so it needn't be nearer the real one than the gap without."], "caution": "Some of these results are doubtful; see the notes after them.", "structure": {"cell": {"a": 15.431, "b": 8.226, "c": 6.776, "beta": 109.09}, "sites": [["Tl", "8f", 0.2492, 0.1257, 0.2324], ["Pb", "4e", 0, 0.8767, 0.25], ["Zr", "4e", 0, 0.3778, 0.25], ["S", "8f", 0.0971, 0.396, 0.0024], ["S", "8f", 0.107, 0.1606, 0.4651]], "relaxed_in": "r²SCAN+rVV10", "starting_structure": "a measured one from the Crystallography Open Database"}, "values": {"electron_frohlich_coupling": 1.02, "electron_polaron_binding_meV": 29, "electron_polaron_mass_m_e": 0.4, "hole_frohlich_coupling": 1.09, "hole_polaron_binding_meV": 32, "hole_polaron_mass_m_e": 0.47, "mean_longitudinal_polar_phonon_meV": 28}, "ground_state": {"method": "r²SCAN+rVV10", "program": "dft", "energy_above_hull_meV_per_atom": 0, "magnetic_order": "none"}, "notes_on_the_results": {"notes": ["ε∞ is 9.38 and ε₀ is 34.9, and 1/ε∞ − 1/ε₀, as a mean over directions, is 0.0778. The longitudinal polar modes that screen most lie between 14 and 38 meV.", "Electrons, at Γ: the conductivity mass is 0.34, and α uses ⟨√m⟩² = 0.34. Summed over the polar modes, α is 1.02, and with a mean phonon of 28 meV the length √(ħ/2mω) is 19.8 Å. The polaron is bound by 29.3 meV, and its mass is 0.40.", "Holes, at the zone-boundary point k = (1, 0, 0): the conductivity mass is 0.38, and α uses ⟨√m⟩² = 0.40. Summed over the polar modes, α is 1.09, and with a mean phonon of 29 meV the length √(ħ/2mω) is 18.3 Å. The polaron is bound by 31.7 meV, and its mass is 0.47.", "With so narrow a calculated gap, ε∞ and a light band's mass can be far off, and the polarons' values with them."]}, "run_times": {"this_property": ["r²SCAN+rVV10 finite-difference Γ-point phonons with their ground state (16 atoms, 48 k-points): 74 s on 16 vCPUs (AMD EPYC).", "r²SCAN DFPT permittivity and Born charges with their ground state (16 atoms, 48 k-points, further k-points of its own for the field's response): 53 s on 16 vCPUs (AMD EPYC).", "r²SCAN+rVV10 single point with band energies, 2 runs (16 atoms, 24 k-points, bands at 105 k-points): 19 to 20 s each on 16 vCPUs (Intel Xeon).", "Together these used 44 vCPU-minutes."]}}